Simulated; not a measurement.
{"formula": "Eu6OsO12", "space_group": "R-3", "property": "Bader charges", "method": {"name": "r²SCAN, with Bader's analysis of the density", "program": "our DFT code", "known_error": "In our tests on over 100 crystals, our DFT code's and VASP's mean charges of an element differed by 0.01 e in the median, and by about 0.3 e at most, in perchlorates, where our DFT code's match a calculation with all the electrons."}, "notes": ["Sites are numbered by element in the order of the structure's list, and are given only where an element's atoms differ by 0.05 e or more.", "A Bader charge is not an oxidation state: in a salt it's usually smaller, and in an alloy it also counts how the atoms share the space.", "Our own script averages the atoms' charges, and gives any maximum of the density on a bond between two like atoms of a non-metal or metalloid to those atoms.", "Electrons between the atoms, as in an electride, count as an atom's unless the density has a maximum there.", "The values leave out spin–orbit coupling.", "The remaining notes are on the crystal's structure and ground state.", "r²SCAN can make the volume of a compound of divalent Eu 5% too small. It also binds trivalent Eu too weakly, by about 0.6 eV for each Eu atom beyond its usual error, in our test against measurement.", "The magnetic orders were compared without spin–orbit coupling, which is strong on Os, and can change which is lowest.", "r²SCAN can give a metal moments that are too large, or that the real one lacks, and can choose the wrong order."], "caution": "The crystal's structure or ground state is in some doubt; see the notes after the results.", "values": {"mean_charges_e": {"Eu": 2.05, "Os": 2.59, "O": -1.24}, "charges_of_unlike_sites_e": {"O1": -1.3, "O2": -1.18}, "mean_basin_volumes_Å3": {"Eu": 15.3, "Os": 10.3, "O": 14.1}}, "structure": {"cell": {"a": 9.911, "c": 9.565}, "sites": [["Eu", "18f", 0.0464, 0.2563, 0.6498], ["Os", "3a", 0, 0, 0], ["O", "18f", 0.0334, 0.2261, 0.402], ["O", "18f", 0.0432, 0.1823, 0.8923]], "relaxed_in": "r²SCAN", "starting_structure": "a guess, made by putting other elements into another crystal's structure, and relaxing or resizing it with learned potentials"}, "ground_state": {"method": "r²SCAN", "program": "our DFT code", "energy_above_hull_meV_per_atom": 0, "magnetic_order": "ferromagnetic", "kind_of_order_is_decided_in_this_method": false}, "notes_on_the_results": {"notes": ["The remaining notes are on the crystal's structure and ground state.", "Its Eu has a moment of about 6 μB, which marks it as trivalent, or nearly so. The real trivalent ion has no moment in its ground state, since its orbital moment, which is left out here, cancels its spin. r²SCAN also puts its one empty majority-spin 4f level at or just above the Fermi level, which closes any real gap or makes it far too narrow.", "The magnetic order is undecided, since the lowest states are too close to rank with confidence.", "The Os ions lie on a symmetry axis and, by a rough count from the net moment, may have their d level partly filled, and no run started from a Jahn–Teller distortion that alternates from ion to ion. So r²SCAN could have missed a gap that needs such a distortion, or an order of the orbitals or charges.", "r²SCAN puts europium's filled 4f states too high, which often closes a gap, and then makes its magnetic order unreliable. In that functional the crystal's electrons nearly fill whole bands, so the real one may well be a semiconductor.", "Spin–orbit coupling takes the ground state's density of states at the Fermi level from 0.71 to 0.53 per eV per atom. So large a change may come from a sharp peak, and is then unreliable."]}, "run_times": {"this_property": ["Our DFT code, r²SCAN single point with Bader charges (19 atoms, 432 k-points, spin-polarised): 81 s on 16 vCPUs (AMD EPYC)."]}}